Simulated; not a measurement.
{"formula": "C10H18CoN2O8", "space_group": "P2_1/c", "property": "relaxed structure and formation energy", "method": {"name": "r²SCAN+rVV10", "program": "dft", "known_error": "On molecular and organic crystals with hydrogen in our tests, none with a Hubbard U, it put 14 formation energies 0.1 eV per atom below their measured enthalpies, and made volumes 5% too small, on average. Its competing phases and elements may have used any of our builds. Put on one zero, their energies agreed within 0.13 meV per atom in nine of ten, but about one magnetic run in fifty ended in another state."}, "notes": ["The hull is built from a list of measured and predicted phases of these elements, in the same method. Most of those were relaxed by a learned potential and then loosely by DFT, which in a few left the potential's cell as it was.", "In our tests the cohesive energies of 22 transition metals missed by 0.4 eV per atom on average, and a compound carries its elements' errors in proportion.", "The formation energy leaves out zero-point energy, which matters with so much hydrogen.", "An organic compound can lie far above the hull and still keep, since its bonds change only over high barriers.", "The groups are judged by their atoms' distances, and leave out bonds to metals.", "A label such as H1 counts that element's sites, in the structure's order.", "The formation energy is relative to N₂ molecules, H₂ molecules, ferromagnetic fcc Co (lower in r²SCAN+rVV10 than its usual form), graphite and O₂ molecules.", "Our list of phases has no other structure of this formula, so none was compared.", "Without a U, the gap in r²SCAN+rVV10 of a compound with moments on an open d shell can be several times too narrow.", "r²SCAN+rVV10 can choose the wrong magnetic order, or give one to a crystal that really has none."], "caution": "Some of these results are doubtful; see the notes after them.", "structure": {"cell": {"a": 8.293, "b": 11.827, "c": 7.879, "beta": 115.02}, "sites": [["N", "4e", 0.4243, 0.2163, 0.0242], ["H", "4e", 0.1181, 0.707, 0.5518], ["H", "4e", 0.1244, 0.6602, 0.7438], ["H", "4e", 0.1573, 0.2407, -0.065], ["H", "4e", 0.3249, 0.1244, 0.4153], ["H", "4e", 0.3128, 0.6835, 0.29], ["H", "4e", 0.3751, 0.6272, 0.5168], ["H", "4e", 0.4547, 0.5627, 0.3634], ["H", "4e", 0.47, 0.6613, 0.0904], ["H", "4e", 0.5285, 0.123, 0.6256], ["Co", "2a", 0, 0, 0], ["C", "4e", 0.007, 0.0354, 0.3823], ["C", "4e", 0.0352, 0.578, 0.9662], ["C", "4e", 0.2632, 0.177, -0.0103], ["C", "4e", 0.4205, 0.6428, 0.4075], ["C", "4e", 0.4526, 0.1657, 0.4923], ["O", "4e", 0.0168, 0.0808, 0.2437], ["O", "4e", 0.079, 0.6722, 0.9261], ["O", "4e", 0.1468, 0.6396, 0.6335], ["O", "4e", 0.233, 0.0767, 0.0146]], "relaxed_in": "r²SCAN+rVV10", "before_relaxation": {"source": "a measured one from the Crystallography Open Database", "space_group": "P2_1/c", "cell": {"a": 8.413, "b": 11.903, "c": 8.007, "beta": 112.27}, "sites": [["N", "4e", 0.4141, 0.2245, 0.0527], ["H", "4e", 0.1041, 0.701, 0.5576], ["H", "4e", 0.1114, 0.6521, 0.7251], ["H", "4e", 0.1749, 0.2285, 0.0042], ["H", "4e", 0.3293, 0.1187, 0.4861], ["H", "4e", 0.3418, 0.6877, 0.3067], ["H", "4e", 0.4038, 0.6499, 0.509], ["H", "4e", 0.4582, 0.581, 0.3724], ["H", "4e", 0.4884, 0.6384, 0.0193], ["H", "4e", 0.4914, 0.1251, 0.6664], ["Co", "2a", 0, 0, 0], ["C", "4e", 0.0013, 0.0337, 0.3814], ["C", "4e", 0.0411, 0.5764, 0.9714], ["C", "4e", 0.2667, 0.1795, 0.0263], ["C", "4e", 0.4348, 0.6549, 0.4055], ["C", "4e", 0.439, 0.154, 0.5459], ["O", "4e", 0.0048, 0.0764, 0.2398], ["O", "4e", 0.0926, 0.6686, 0.9348], ["O", "4e", 0.1382, 0.6397, 0.628], ["O", "4e", 0.2356, 0.0795, 0.0272]]}}, "values": {"formation_energy_eV_per_atom": -0.516, "energy_above_hull_meV_per_atom": 185, "cohesive_energy_eV_per_atom": 4.53, "band_gap_eV": 1.69, "gap_is_direct": false, "least_direct_gap_eV": 1.8, "density_g_per_cm3": 1.68, "volume_Å3_per_atom": 8.98, "magnetic_order": "ferromagnetic", "kind_of_order_is_decided_in_this_method": false, "net_moment_μB_per_formula_unit": 3.0, "covalent_groups_of_non_metals_per_formula_unit": {"C3H7NO": 2, "H2O": 2, "C4O4": 1}, "dimensions_of_bonding": 1, "is_polar": false, "nearest_neighbours_Å": {"H–O": 0.99, "H–C": 1.09, "C–O": 1.25, "N–C": 1.33, "Co–O": 2.06}, "neighbours": {"N": "3 C (1 at 1.33 and 2 at 1.45 Å)", "H1 and H2": "1 O at 0.99 Å, facing 1 O at 1.64 to 1.69 Å (O–H···O 171 to 176°)", "H3, H4, H5, H6, H7, H8 and H9": "1 C at 1.09 to 1.10 Å", "Co": "6 O (2 at 2.06, 2 at 2.09 and 2 at 2.10 Å) [CoO₆ octahedron, angles 84 to 96°]", "C1 and C2": "1 O at 1.25 Å and 2 C at 1.47 Å", "C3": "1 H at 1.10 Å, 1 O at 1.25 Å and 1 N at 1.33 Å (O–C–N 124°)", "C4 and C5": "3 H at 1.09 Å and 1 N at 1.45 Å", "O1 and O4": "1 C at 1.25 Å and 1 Co at 2.09 to 2.10 Å (C–O–Co 127 to 130°)", "O2": "1 C at 1.25 Å", "O3": "2 H at 0.99 Å (107° apart) and 1 Co at 2.06 Å"}, "lowest_mixture_of_other_formulas": [{"formula": "(NH4)2CO3·H2O", "space_group": "Pnma", "share_of_atoms": 0.436, "formation_energy_eV_per_atom": -0.855, "structure_is_from": "OQMD"}, {"formula": "H2O", "space_group": "R-3", "share_of_atoms": 0.308, "formation_energy_eV_per_atom": -1.067, "structure_is_from": "the Materials Project"}, {"formula": "C", "share_of_atoms": 0.231}, {"formula": "Co", "share_of_atoms": 0.026}], "energy_above_that_mixture_meV_per_atom": 185}, "measured": ["Measured at an unlisted temperature: a = 8.413 Å, b = 11.903 Å, c = 8.007 Å and β = 112.27° (Alleyne et al., Journal of the Chemical Society, Dalton Transactions, 1998; COD 7027108). The relaxed volume is 5.6% smaller. In the measured cell, the relaxed fractional coordinates put the farthest atom 0.70 Å from its measured place."], "notes_on_the_results": {"notes": ["DFT reaches this structure both by itself and after a learned potential has taken the relaxation's first steps. No distortion of lower symmetry was looked for, except any that an order of spins or orbitals brings, so the crystal may be unstable against one.", "Another state ties with parallel spins, which are shown by convention.", "The crystal's relaxation moved far from the starting structure.", "Its volume ends 6% smaller than in the measured structure from which it began. The calculation leaves out thermal and zero-point expansion.", "The strongest bonds, judged by their lengths, form chains, and the shortest contact between those is H–O at 1.69 Å. Between atoms other than H it is O–O at 2.68 Å.", "The magnetic order is undecided, since the lowest states are too close to rank with confidence. The spins lie 7.1 Å or more apart and hardly couple, so they would be paramagnetic at all but the lowest temperatures.", "The band gap is indirect, from the zone-boundary point k = (0.5, 0.5, −0.5) to the zone-boundary point k = (0.5, 0, 0). Both edges of the gap belong to the minority spin. The least direct gap within one spin lies at the zone-boundary point k = (0.5, 0, 0). Here k is in the reciprocal axes of the conventional cell."]}, "run_times": {"relaxation_and_ground_state": ["The learned potential PET-OMat, first guess at the structure, which DFT may not use (78 atoms): 30 s on 4 vCPUs (AMD EPYC).", "r²SCAN+rVV10 single point, 11 runs: from 9 s (78 atoms, 12 k-points, light settings) to 32 s (156 atoms, 6 k-points, spin-polarised, light settings) on 16 vCPUs (AMD EPYC), summing to 4.1 min.", "r²SCAN+rVV10 relaxation, 6 runs (78 atoms, spin-polarised): from 61 s (60 k-points, 2 steps) to 1.9 min (20 k-points, 13 steps) on 16 vCPUs (AMD EPYC), summing to 8.7 min.", "r²SCAN+rVV10 single point with band energies, 2 runs (78 atoms, 60 k-points, spin-polarised): 91 s (bands at 49 k-points) and 1.8 min (bands at 70 k-points) on 16 vCPUs (AMD EPYC).", "Together these used 4.3 vCPU-hours."]}}